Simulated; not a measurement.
{"formula": "C30H24N4", "space_group": "P-1", "property": "spin–orbit splittings at the band edges", "method": {"name": "r²SCAN with spin–orbit coupling", "program": "dft", "known_error": "In our tests on 11 semiconductors with no atom heavier than tellurium, r²SCAN's split-off energies were typically 5% under the measured ones (in Carrier and Wei, arXiv:cond-mat/0403409), while its gaps are usually too narrow, and its spin splittings have had only one test against measurement (Sakano et al., arXiv:1205.3005)."}, "notes": ["The bands, and so the gap, were made self-consistent with spin–orbit coupling, with no atom moved.", "The crystal has an inversion, which with time reversal keeps every level twofold, so no band's spins are split.", "Coordinates of k are in the reciprocal axes of the conventional cell.", "The remaining notes are on the crystal's structure and ground state.", "In a crystal of molecules, the gap in r²SCAN+rVV10 was typically 35 to 45% narrower than by G₀W₀ in our tests."], "structure": {"cell": {"a": 5.852, "b": 7.015, "c": 13.708, "alpha": 88.73, "beta": 72.75, "gamma": 84.86}, "sites": [["C", "2i", 0.0048, 0.4626, 0.0469], ["C", "2i", 0.0275, 0.9764, 0.2285], ["C", "2i", 0.1048, 0.5135, 0.7199], ["C", "2i", 0.0583, 0.9215, 0.1282], ["C", "2i", 0.1513, 0.5903, 0.6227], ["C", "2i", 0.2187, 0.3442, 0.0322], ["C", "2i", 0.2609, 0.5371, 0.7774], ["C", "2i", 0.2676, 0.8148, 0.0759], ["C", "2i", 0.3524, 0.6917, 0.5805], ["C", "2i", 0.3379, 0.3495, 0.9279], ["C", "2i", 0.3924, 0.7784, 0.4767], ["C", "2i", 0.4636, 0.6356, 0.7366], ["C", "2i", 0.3967, 0.8341, 0.225], ["C", "2i", 0.5084, 0.7117, 0.6387], ["C", "2i", 0.4423, 0.7634, 0.1253], ["H", "2i", 0.0285, 0.5715, 0.5785], ["H", "2i", 0.0813, 0.0398, 0.9077], ["H", "2i", 0.0514, 0.5653, 0.2481], ["H", "2i", 0.1363, 0.9425, 0.7279], ["H", "2i", 0.2585, 0.8982, 0.4776], ["H", "2i", 0.2788, 0.2559, 0.0867], ["H", "2i", 0.3735, 0.6739, 0.4224], ["H", "2i", 0.2954, 0.7667, -0.0016], ["H", "2i", 0.3364, 0.207, 0.3906], ["H", "2i", 0.4682, 0.1924, 0.7353], ["H", "2i", 0.4165, 0.344, 0.2183], ["H", "2i", 0.5705, 0.8299, 0.4478], ["N", "2i", 0.2005, 0.469, 0.8795], ["N", "2i", 0.1954, 0.9367, 0.2759]], "relaxed_in": "r²SCAN+rVV10", "starting_structure": "a measured one from the Crystallography Open Database"}, "values": {"r²SCAN_gap_without_the_coupling_eV": 2.25, "r²SCAN_gap_with_the_coupling_eV": 2.25, "valence_top_at": "zone-boundary point k = (0, 0.5, 0)", "conduction_bottom_at": "near k = (0.5, 0.29, 0.42)", "valence_spin_splitting_meV": 0, "valence_spin_splitting_coefficient_α_eV_Å": 0, "conduction_spin_splitting_meV": 0, "conduction_spin_splitting_coefficient_α_eV_Å": 0}, "ground_state": {"method": "r²SCAN+rVV10", "program": "dft", "energy_above_hull_meV_per_atom": 194, "magnetic_order": "none"}, "notes_on_the_results": {"notes": ["Without the coupling, neither edge is a threefold level that lies clear of the other bands, so no split-off energy is given.", "The remaining notes are on the crystal's structure and ground state.", "Its volume ends 7% smaller than in the measured structure from which it began. The calculation leaves out thermal and zero-point expansion."]}, "run_times": {"this_property": ["r²SCAN single point, 2 runs (58 atoms): 10 s (24 k-points) and 31 s (80 k-points) on 16 vCPUs (Intel Xeon).", "r²SCAN single point with band energies, 2 runs (58 atoms, 24 k-points): 11 s (bands at 39 k-points) and 27 s (bands at 80 k-points) on 16 vCPUs.", "r²SCAN+SOC single point with band energies (58 atoms, 24 k-points, with a search for the band edges over many further k-points): 23 s on 16 vCPUs (Intel Xeon).", "Together these used 27 vCPU-minutes."]}}